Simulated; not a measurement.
{"formula": "SrLaAuSi3", "space_group": "Fmmm", "property": "relaxed structure and formation energy", "method": {"name": "r²SCAN", "program": "our DFT code", "known_error": "On alloys and other crystals with few anions or none in our tests, it missed measured formation enthalpies by 0.05 eV per atom and volumes by 1.5% on average. Its competing phases and elements may have used any of our builds. Put on one zero, their energies agreed within 0.13 meV per atom in nine of ten, but about one magnetic run in fifty ended in another state."}, "notes": ["A learned potential took the relaxation's first steps, and DFT finished it. No distortion of lower symmetry was looked for, except any that an order of spins or orbitals brings, so the crystal may be unstable against one.", "The values with spin–orbit coupling rest on a further run, with no atom moved. All the others leave it out. In our tests on six compounds, our DFT code and VASP differed by 0.01 eV per atom on average in the coupling's effect on the formation energy.", "The hull is built from a list of measured and predicted phases of these elements, in the same method. Most of those were relaxed by a learned potential and then loosely by DFT, which in a few left the potential's cell as it was.", "In our tests the cohesive energies of 22 transition metals missed by 0.4 eV per atom on average, and a compound carries its elements' errors in proportion.", "The states at the Fermi level are averaged over about 0.1 eV.", "A label such as Si1 counts that element's sites, in the structure's order."], "structure": {"cell": {"a": 8.369, "b": 9.162, "c": 14.414}, "sites": [["Sr", "8h", 0, 0.2484, 0], ["La", "8f", 0.25, 0.25, 0.25], ["Au", "8i", 0, 0, 0.3344], ["Si", "8i", 0, 0, 0.1651], ["Si", "16n", 0.2457, 0, 0.0831]], "relaxed_in": "r²SCAN", "before_relaxation": {"source": "a calculated one from the Open Quantum Materials Database", "space_group": "Fmmm", "cell": {"a": 8.411, "b": 9.09, "c": 14.477}, "sites": [["Sr", "8h", 0, 0.2481, 0], ["La", "8f", 0.25, 0.25, 0.25], ["Au", "8i", 0, 0, 0.3346], ["Si", "8i", 0, 0, 0.165], ["Si", "16n", 0.2449, 0, 0.083]]}}, "values": {"formation_energy_eV_per_atom": -0.763, "energy_above_hull_meV_per_atom": 36, "cohesive_energy_eV_per_atom": 4.62, "band_gap_eV": 0.0, "states_at_fermi_level_per_eV_per_atom": 0.43, "unenhanced_sommerfeld_coefficient_mJ_per_K2_per_mol_of_atoms": 1.02, "density_g_per_cm3": 6.1, "volume_Å3_per_atom": 23.02, "magnetic_order": "none", "formation_energy_with_spin_orbit_eV_per_atom": -0.778, "band_gap_with_spin_orbit_eV": 0.0, "states_at_fermi_level_with_spin_orbit_per_eV_per_atom": 0.43, "dimensions_of_bonding": 3, "is_polar": false, "nearest_neighbours_Å": {"Si–Si": 2.37, "Au–Si": 2.44, "Sr–Si": 3.29, "La–Si": 3.32}, "neighbours": {"Sr": "10 Si (6 at 3.29 and 4 at 3.36 Å) and 2 Au at 3.32 Å", "La": "8 Si (4 at 3.32 and 4 at 3.33 Å) and 4 Au at 3.33 Å", "Au": "3 Si at 2.44 Å, 2 Sr at 3.32 Å and 4 La at 3.33 Å", "Si1": "2 Si at 2.37 Å, 1 Au at 2.44 Å, 2 Sr at 3.29 Å and 4 La at 3.33 Å", "Si2": "2 Si at 2.37 and 2.39 Å, 1 Au at 2.44 Å, 4 Sr (2 at 3.29 and 2 at 3.36 Å) and 2 La at 3.32 Å"}, "lowest_mixture_of_other_formulas": [{"formula": "La2AuSi3", "space_group": "Fmmm", "share_of_atoms": 0.5, "formation_energy_eV_per_atom": -0.906, "structure_is_from": "Alexandria"}, {"formula": "Sr2AuSi3", "space_group": "Fmmm", "share_of_atoms": 0.5, "formation_energy_eV_per_atom": -0.692, "structure_is_from": "OQMD"}], "energy_above_that_mixture_meV_per_atom": 36}, "notes_on_the_results": {"notes": ["The formation energy is relative to fcc Sr (ferromagnetic in r²SCAN, unlike the real metal; the moments lower that metal by about 8 meV per Sr atom), double hcp La, fcc Au and diamond Si.", "Another structure of this formula, one from OQMD in space group Fmmm too but with its atoms arranged differently, lies 36 meV per atom below the crystal. That structure has a formation energy of −0.799 eV per atom and 22.9 Å³ per atom, and is listed with 12 atoms in its primitive cell. On its own mesh of k-points, that structure's gap is zero in r²SCAN.", "No lower state came from starting with parallel or opposed spins."]}, "run_times": {"relaxation_and_ground_state": ["The learned potential PET-MAD, first guess at the structure, which DFT may not use (12 atoms): 16 s on 4 vCPUs (AMD EPYC).", "Our DFT code, r²SCAN single point, 6 runs (12 atoms): from 10 s (128 k-points, light settings) to 32 s (128 k-points, spin-polarised, light settings) on 4 vCPUs (Intel Xeon), summing to 2.2 min.", "Our DFT code, r²SCAN single point, 5 runs: from 6 s (12 atoms, 360 k-points) to 17 s (24 atoms, 64 k-points, spin-polarised, light settings) on 16 vCPUs, summing to 64 s.", "Our DFT code, r²SCAN relaxation (12 atoms, 147 k-points, 5 steps): 17 s on 16 vCPUs (Intel Xeon).", "Our DFT code, r²SCAN single point with band energies (12 atoms, 189 k-points, bands at 136 k-points): 14 s on 16 vCPUs (AMD EPYC).", "Our DFT code, r²SCAN single point with density of states (12 atoms, 75 k-points, 600-point k-mesh for the density of states): 22 s on 16 vCPUs (Intel Xeon).", "Our DFT code, r²SCAN+SOC single point with density of states (12 atoms, 75 k-points, 600-point k-mesh for the density of states): 30 s on 16 vCPUs (Intel Xeon).", "Together these used 49 vCPU-minutes."]}}